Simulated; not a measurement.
{"formula": "AgZn2AlTe4", "space_group": "I-42m", "property": "surface energy and band edges", "of": {"face": "(1 0 1)", "termination": "half a plane of Ag, with Te at 0.73 Å beneath it as cut"}, "method": {"name": "r²SCAN+rVV10 on a slab, with HSE06 for the band edges that are marked so", "program": "dft", "known_error": "In our tests on ten faces, ionisation energies were on average 0.4 eV off in HSE06 and 0.8 in r²SCAN, and up to 1.1 and 1.7 too low (MgO), and seven faces' affinities 0.3 and 0.4 eV off on average, and up to 0.9 and 1.2; the surface energy is untested."}, "notes": ["The cut leaves half of one plane on each side, and a face that ends in a whole plane can have very different values.", "The cut breaks 4.7 Ag–Te (2.76 Å) and 4.7 Zn–Te (2.65 Å) bonds per nm², for the two new faces together.", "The slab is bare and stoichiometric. A learned potential (PET-OMat) chose its cut and starting positions, from which r²SCAN+rVV10 relaxed it, with its middle held. A reconstruction may have been missed.", "The remaining notes are on the crystal's structure and ground state.", "r²SCAN+rVV10 puts Cu's and Ag's filled d levels too high, so such a compound's gap is typically 0.6 to 1.1 eV too narrow, and can close.", "With spin–orbit coupling a gap in r²SCAN+rVV10 is usually too narrow, so it needn't be nearer the real one than the gap without."], "caution": "Some of these results are doubtful; see the notes after them.", "values": {"surface_energy_J_per_m2": 0.5, "ionisation_energy_eV": 5.31, "electron_affinity_eV": 3.7, "ionisation_energy_hse06_eV": 5.57, "electron_affinity_hse06_eV": 3.49, "gap_at_face_eV": 1.62, "tensile_surface_stress_averaged_over_directions_N_per_m": 0.0, "outer_atoms_move_out_from_slab_middle_A": {"Ag": -0.96}}, "structure": {"cell": {"a": 6.202, "c": 12.129}, "sites": [["Ag", "2a", 0, 0, 0], ["Zn", "4d", 0, 0.5, 0.25], ["Al", "2b", 0, 0, 0.5], ["Te", "8i", 0.2406, 0.2406, 0.3719]], "relaxed_in": "r²SCAN+rVV10", "starting_structure": "a calculated one, made by putting other elements into a structure from the Materials Project or the Crystallography Open Database and relaxing it with the learned potential PET-OMat", "slab": {"atoms": 64, "thickness_A": 22.1, "surface_cell": {"a": 6.2, "b": 13.62, "gamma": 90.0}}}, "ground_state": {"method": "r²SCAN+rVV10", "program": "dft", "energy_above_hull_meV_per_atom": 5, "magnetic_order": "none"}, "notes_on_the_results": {"notes": ["Relaxing moves Ag atoms by up to 1.1 Å, so the values are of a face that has rearranged, and may no longer end as it was cut.", "The values leave out spin–orbit coupling, which takes the crystal's gap from 1.62 to 1.40 eV, and can move both band edges."]}, "run_times": {"this_property": ["The learned potential PET-OMat, first guess at the structure, which DFT may not use (8 atoms): 7 s on 4 vCPUs (AMD EPYC).", "The learned potential PET-OMat, screening and relaxations of candidate slabs, 3 runs (at most 128 atoms): from 53 s (1 face) to 3.4 min (13 faces) on 16 vCPUs, summing to 5.4 min.", "r²SCAN+rVV10 single point, 6 runs (cell with vacuum): from 15 s (48 atoms, 2 k-points) to 70 s (64 atoms, 8 k-points) on 16 vCPUs (AMD EPYC), summing to 3.6 min.", "r²SCAN+rVV10 single point, 7 runs: from 8 s (8 atoms, 4×4×4 k-mesh) to 37 s (24 atoms, 16 k-points, cell with vacuum) on 4 vCPUs (AMD EPYC), summing to 2.8 min.", "r²SCAN+rVV10 relaxation in a fixed cell, 6 runs (cell with vacuum): from 17 s (32 atoms, 9 k-points, 2 steps) to 1.9 min (64 atoms, 6 k-points, 6 steps) on 16 vCPUs (AMD EPYC), summing to 4.9 min.", "r²SCAN+rVV10 single point with band energies, 3 runs (cell with vacuum): from 42 s (32 atoms, 16 k-points, bands at 16 k-points) to 2.6 min (64 atoms, 8 k-points, bands at 14 k-points) on 16 vCPUs (AMD EPYC), summing to 4.2 min.", "r²SCAN+rVV10 single point with band energies, 2 runs (8 atoms, bands at 1 k-point): 8 s (32 k-points) and 9 s (75 k-points) on 4 vCPUs (AMD EPYC).", "HSE06 single point with band energies (8 atoms, 75 k-points, bands at 2 k-points): 30 s on 16 vCPUs (AMD EPYC).", "HSE06 single point, 2 runs (24 atoms, 4 k-points, cell with vacuum): 4.3 to 6.1 min each on 16 vCPUs (AMD EPYC).", "HSE06 single point (48 atoms, 2 k-points, cell with vacuum): 24 min on 32 vCPUs (Intel Xeon).", "Together these used 21 vCPU-hours.", "These runs were for 3 cuts of its faces together."]}}